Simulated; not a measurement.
{"formula": "ZnCr4Se8", "space_group": "F-43m", "property": "orbital make-up of the electronic states", "method": {"name": "r²SCAN, with Löwdin's projections of the states", "program": "our DFT code", "known_error": "In our tests on 61 crystals, our DFT code and VASP agreed within 0.05 eV on a centre and 1 point on a share nine times in ten, but another choice of orbitals often changes a share by 10 to 60% of itself, and typically moves a centre by 0.1 eV, or by 0.3 for an early metal's d and 0.7 for a metal's p."}, "notes": ["Our DFT code projects the states on free atoms' orbitals, made orthogonal by Löwdin's method, and our own script averages over energy, so counts and shares are approximate.", "A shell's centre is the mean energy of the middle 80% of its filled states, over all its element's atoms, and its marks are the means around their 10% and 90% points. Its count includes its share of the bonds, so a formally empty shell has one too.", "In our tests against measurement (in arXiv:1505.05245 and arXiv:2007.11150), r²SCAN put the d states of Zn and Cd 1.6 to 3.2 eV too high.", "Energies are from the Fermi level, and states are counted down to −17 eV. A shell may have gaps between its marks, so its centre is a mean and needn't be a level. Weight in a distant band can pull a mark far out, and the centre too.", "Densities of states are of both spins, and are converged to about 5%, except beside narrow peaks and in dips. Those at the Fermi level are averaged over about 0.1 eV, so beside a steep edge they take in its tail.", "The rest of the states lies in shells that aren't named, such as most elements' outer s, or in no orbital, as between the atoms. Most metals' empty p shells aren't projected on, so their neighbours' counts and shares take in part of that weight.", "These states are calculated without spin–orbit coupling, which would split Se 4p.", "The remaining notes are on the crystal's structure and ground state.", "Without a U, r²SCAN can turn an insulating sulfide or selenide with moments into a metal, as r²SCAN did GaV₄S₈ in our tests, though most such metals had no gap in HSE06 either.", "r²SCAN can give a metal moments that are too large, or that the real one lacks, and can choose the wrong order."], "structure": {"cell": {"a": 10.33}, "sites": [["Zn", "4a", 0, 0, 0], ["Cr", "16e", 0.3821, 0.3821, 0.3821], ["Se", "16e", 0.1348, 0.1348, 0.1348], ["Se", "16e", 0.6223, 0.6223, 0.6223]], "relaxed_in": "r²SCAN", "starting_structure": "a calculated one from the Alexandria database"}, "values": {"filled_shells": {"Zn 3d": {"electrons_per_atom": 10.0, "centre_eV": -7.03, "lower_mark_eV": -7.2, "upper_mark_eV": -6.6}, "Cr 3d": {"electrons_per_atom": 4.8, "centre_eV": -2.19, "lower_mark_eV": -4.8, "upper_mark_eV": -0.9}, "Se 4p": {"electrons_per_atom": 4.6, "centre_eV": -2.83, "lower_mark_eV": -4.9, "upper_mark_eV": -1.0}}, "states_at_the_fermi_level_per_eV_per_atom": 0.14, "mean_states_per_eV_per_atom_in_ranges_from_the_fermi_level": {"−1.5 to 0 eV": 0.69, "−0.3 to 0 eV": 0.12, "0 to 0.3 eV": 0.44, "0 to 1.5 eV": 0.17}, "shares_at_the_fermi_level_percent": {"Se 4p": 65, "Cr 3d": 31, "the rest": 4}, "states_at_the_fermi_level_per_eV_per_atom_of_its_element": {"Zn 3d": 0.006, "Cr 3d": 0.14, "Se 4p": 0.15}}, "ground_state": {"method": "r²SCAN", "program": "our DFT code", "energy_above_hull_meV_per_atom": 22, "magnetic_order": "ferromagnetic"}, "notes_on_the_results": {"notes": ["Within 1.5 eV of the Fermi level the density of states, per eV and atom and averaged over about 0.1 eV, is highest (1.30) at −1.00 eV. Unaveraged, it is under 0.002, as in a gap or a very light band, from about +0.41 to +0.86 eV."]}, "run_times": {"this_property": ["Our DFT code, r²SCAN single point with density of states (13 atoms, 6×6×6 k-mesh, 11×11×11 k-mesh for the density of states, spin-polarised): 54 s on 16 vCPUs (AMD EPYC)."]}}